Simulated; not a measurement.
{"formula": "Ca3CoNb2O9", "space_group": "P2_1/c", "property": "refractive index and optical absorption", "method": {"name": "r²SCAN+U by independent particles, moved to HSE06's gap, without excitons, local fields, phonons or spin–orbit coupling", "program": "dft", "known_error": "We have no test on magnets, and in our tests on 54 other crystals with direct gaps over 1.2 eV, it missed the refractive index measured below the gap by 3% on average."}, "notes": ["In a magnet one shift for all transitions is crude, and those within an ion's own shell, which colour many such crystals, are missing.", "The onsets share the error of HSE06's gap. In our tests on 44 magnetic insulators of 3d metals, HSE06 missed the measured gap, mostly an edge of absorption, by 0.7 eV on average, and was usually too wide.", "The remaining notes are on the crystal's structure and ground state.", "In our tests on oxides, the gap in r²SCAN with a U missed measured ones by 0.5 eV on average, and was about as often too wide as too narrow.", "r²SCAN+U can choose the wrong magnetic order, or give one to a crystal that really has none."], "structure": {"cell": {"a": 9.61, "b": 5.442, "c": 16.605, "beta": 124.26}, "sites": [["Ca", "4e", 0.0484, 0.0154, 0.3998], ["Ca", "4e", 0.2858, 0.5068, 0.772], ["Ca", "4e", 0.3774, 0.0187, 0.0676], ["Co", "2a", 0, 0, 0], ["Co", "2d", 0.5, 0, 0.5], ["Nb", "4e", 0.1754, 0.5039, 0.3393], ["Nb", "4e", 0.3277, 0.5109, 0.1603], ["O", "4e", 0.045, 0.7049, 0.7492], ["O", "4e", 0.1077, 0.5966, 0.4241], ["O", "4e", 0.16, 0.1891, 0.5537], ["O", "4e", 0.188, 0.7019, 0.6196], ["O", "4e", 0.2291, 0.0898, 0.7387], ["O", "4e", 0.2788, 0.2053, 0.4116], ["O", "4e", 0.3782, 0.6922, 0.4093], ["O", "4e", 0.4356, 0.6006, 0.0963], ["O", "4e", 0.4853, 0.2088, 0.2193]], "relaxed_in": "r²SCAN+U (U = 2.3 eV on Co)", "starting_structure": "a calculated one from the Materials Project"}, "values": {"refractive_index_at_long_wavelengths": 2.14, "electronic_permittivity": 4.57, "refractive_index_at_589_nm": 2.21, "refractive_index_at_589_nm_by_polarisation": {"at 15° from c": 2.19, "along b": 2.21, "at 19° from a": 2.22}, "birefringence_at_long_wavelengths": 0.022, "birefringence_at_589_nm": 0.026, "abbe_number": 23, "onset_of_direct_absorption_at_1_per_μm_eV": 3.9, "onset_above_band_gap_eV": 0.22, "onset_of_direct_absorption_at_10_per_μm_eV": 4.3, "direct_absorption_at_589_nm_per_μm": 0, "efficiency_of_an_ideal_solar_cell_0.5_μm_thick_by_direct_absorption_percent": 0.1}, "ground_state": {"method": "r²SCAN+U", "program": "dft", "energy_above_hull_meV_per_atom": 0, "magnetic_order": "antiferromagnetic"}, "notes_on_the_results": {"notes": ["Every transition is moved up by 0.78 eV, which makes the least direct gap 3.77 eV, as in HSE06. The band gap in HSE06 is 3.68 eV, and without phonons nothing is absorbed between the two.", "The transition across r²SCAN+U's least direct gap, at Γ, is forbidden or nearly so: its Kane energy 2|p|²/m is under 0.01 eV. The first transition at that point whose mean Kane energy is 1 eV or more lies 1.19 eV higher.", "Some polarisation reaches 1 per μm at 3.89 eV, and at 3.98 eV all of them do, a spread of 0.10 eV. The first polarisation lies nearly perpendicular to the ab plane and the last at 8° from a, 77° apart.", "Up to 11 eV, the mean ε₂, smoothed, has peaks of 6.5 at 6.3 eV and 5.4 at 9.4 eV."]}, "run_times": {"this_property": ["HSE06 single point with band energies (60 atoms, 12 k-points, bands at 6 k-points, spin-polarised): 3.5 min on 32 vCPUs (AMD EPYC).", "r²SCAN+U single point with independent-particle optics (60 atoms, 60 k-points, 282 empty bands, spin-polarised): 48 min on 32 vCPUs (AMD EPYC).", "r²SCAN+U single point with independent-particle optics (60 atoms, 60 k-points, 1 k-point for the optics, 209 empty bands, spin-polarised): 14 min on 16 vCPUs (AMD EPYC).", "Together these used 31 vCPU-hours."]}}